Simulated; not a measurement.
{"property": "formation energy and charge levels of a defect in a 2D semiconductor or insulator", "host": "monolayer SnO (litharge type)", "formula": "SnO", "defect": "Ge on a site of O", "symbol": "Ge_O", "series": ["Atoms on a site of O, in monolayer SnO, with what is put in changing", "Monolayers with Ge on the site of an anion, with the host changing"], "method": "Plane-wave PAW DFT in our DFT code, on a free-standing monolayer that repeats only in its plane, with no symmetry and no vibrations. r²SCAN+rVV10 made 87 rough relaxations in a cell of 64 sites at one k-point, from different sites, remade bonds, random moves and net spins, and from the lowest neutral shapes among 120 relaxations in a learned potential. The search had no starts from the learned potential PET-MAD. In 3,051 other cases its starts gave a neutral form over 0.1 eV (4% of a typical gap) below the other first starts' in 1.0%, and such a form of another defect in 2.4%. That test covered only neutral states. r²SCAN+rVV10 relaxed the lowest few at each charge in the main cell of 100 sites at Γ, and HSE06, which has no dispersion here, relaxed the lowest few of those, and each charge's shape at the next. r²SCAN+rVV10 also tried HSE06's lowest. rev-vdW-DF2 relaxed only r²SCAN+rVV10's lowest, or failing that HSE06's. Each of these three functionals has its own lattice, which is held. Forces were brought under 0.025 eV/Å. The charges from −2 to +2 were tried. The screened hybrid is a single point on HSE06's structure. It is r²SCAN with a share of exact exchange that follows the sheet's calculated screening, from 21% at short range to 100% at long range. Spin–orbit coupling is only in the values that name it, which are single points with any moment along the normal. Each listed charge's lowest state in the main cell was tested by our DFT code's search for lower electronic states. A charged cell is corrected to a lone defect by our own form of the dielectric-slab correction (after Komsa and others, Phys. Rev. X 4, 031044), with r²SCAN+rVV10's static polarisabilities and the far atoms' potentials.", "lab_check_and_known_error": "This kind missed its lab check for levels, sites and ionisation energies, and passed it for the type of doping. The levels were measured by tunnelling in Mo and W dichalcogenides on substrates, while these sheets are free, and are themselves uncertain by 0.1 to 0.35 eV. With spin–orbit shifts added, HSE06's one-electron levels missed 21 measured depths by 0.30 eV on average (14% of the gap, against a mark of 10%), mostly by being shallower, and ordered 87% of clearly different pairs rightly. Its charge transition levels missed 12 by 0.29 eV (15%), the screened hybrid's by 0.27 (14%), and both ordered only 55% rightly. HSE06 had the measured type of doping in 24 of 26 cases, and the site, shape or spin in 10 of 14, some of them measured on thicker crystals, and two hosts' ionisation energies missed by 3% on average. Before doubtful measurements were set aside those were 25 of 29, 10 of 15 and, for three hosts, 6%. No formation energy was checked against a measurement. In r²SCAN+rVV10, and mostly in Mo and W dichalcogenides, a cell about twice as large moved formation energies and levels by 0.02 eV on average (under 1% of the mean energy or gap), though a shallow carrier's can move by 0.2. In that functional VASP repeated 49 formation energies to 0.02 eV on average (0.7% of their mean size), and 99 levels to under 0.01 eV (0.3% of the gap). In 59 cases from across this kind, a search with three times the starts found an HSE06 state that was over 0.1 eV lower (4% of a typical gap) at 10 of 195 charges, by up to 0.85 eV, though at none in a Mo or W dichalcogenide.", "definitions": "A defect counts as named while its guests stay near their sites and no other atom leaves its own by most of a bond. Other defects of the same atoms, such as swaps, weren't searched in full. Charge transition levels are thermodynamic, between the lowest shapes and spins found at each charge, and include the weakly screened energy of charging a sheet in vacuum. Of the band gaps, only the screened hybrid's and G₀W₀'s have that energy too, so a level just beyond another method's edge (a negative depth) can be inside a free sheet's gap. The screened hybrid's depths can be a few tenths of an eV too large, as its gap is mostly wider than G₀W₀'s and lacks spin–orbit coupling. A substrate or a dielectric would narrow the gap, and make donors and acceptors shallower. A carrier spreads over the cell if its mean weight on the outer half of the atoms is over 60% of that on all. A charge that is only such a carrier isn't counted, and a method that doesn't hold a charge has no value for its levels. A defect that is positive at mid-gap acts as a donor, and one that is negative as an acceptor, while a neutral one may still be a deep trap. There two charges are given where a level lies within 0.1 eV, and a neutral defect's spread carrier counts as given up. The screening length is 2π times the in-plane polarisability. One-electron levels are Kohn–Sham eigenvalues above that method's valence band, aligned by the far atoms with no charge correction. They're among the ten bands on either side of the last filled one, less those that spread over the cell. Without spin or spin–orbit coupling each holds two electrons. HSE06's solid reservoirs have r²SCAN+rVV10's cells, which are scaled to its own minimum unless they hold layers, chains or molecules. In a limit that is rich in one of the host's elements, the monolayer sets the other's, and no further compound is considered. A method in which the monolayer is unstable against its elements has no such limits. Heights count from the bent sheet, and nearest atoms are in Å from the defect's middle, with z along the normal. Moments are Hirshfeld's. A small v is a vacancy.", "notes": ["The defects' structures include a slight distortion of the whole sheet.", "Ge_O(+2) bends or strains the whole cell, so its energy depends on the cell's size.", "Ge_O(+2) fits the model of its charge poorly, so its correction is less sure.", "Ge_O(0) is counted, in r²SCAN+rVV10 and the runs that start from it, with another shape. There: One Sn lies 0.99 Å outwards and 0.68 Å sideways from a site of Sn, with 2 O at 2.07 and 2.17 Å and 1 Ge at 2.71 Å. From it, that site's other neighbours are 1 O at 3.44 Å. One O lies 1.29 Å along the normal and 0.94 Å sideways from a site of O, with 3 Sn at 2.07, 2.10 and 2.14 Å. From it, that site's other neighbours are 3 O at 2.53, 2.70 and 3.11 Å and 1 Sn at 3.85 Å. One Ge lies 0.32 Å along the normal and 0.85 Å sideways from a site of O, with 1 O at 2.00 Å and 4 Sn at 2.71 (×2), 2.76 and 2.91 Å. From it, that site's other neighbours are 2 O at 3.13 and 3.48 Å. The sheet bends by 0.4 Å across the cell.", "At the charge +2 the atoms ended as another defect than HSE06's, or didn't settle, in r²SCAN+rVV10, rev-vdW-DF2 and r²SCAN+rVV10 with spin–orbit coupling, so those values are left out.", "The charge +3 wasn't tried, and may be stable too.", "The charge -3 wasn't tried, and may be stable too.", "In HSE06 and the screened hybrid the charge +2 is stable over less than 0.15 eV, which is within the method's error."], "host_values": {"lattice_constants_Å": {"HSE06": [3.778], "r²SCAN+rVV10": [3.755], "rev-vdW-DF2": [3.815]}, "bonds_in_HSE06_Å": {"Sn–O": [2.22]}, "band_gap_eV": {"HSE06": 3.99, "screened hybrid": 5.62, "r²SCAN+rVV10": 3.42, "rev-vdW-DF2": 3.05, "r²SCAN+rVV10 with spin–orbit coupling": 3.41, "G₀W₀ from r²SCAN, on HSE06's structure": 5.5}, "valence_band_from_the_vacuum_eV": {"HSE06": -6.1, "screened hybrid": -7.05, "r²SCAN+rVV10": -5.85, "rev-vdW-DF2": -5.58, "r²SCAN+rVV10 with spin–orbit coupling": -5.86}, "static_screening_length_in_r²SCAN+rVV10_Å": 35.6, "carriers_trapped_by_the_perfect_sheet": {"about": "In the same cells and methods, the sheet with no defect was searched for a pair of holes or of electrons that traps itself, from joined atoms and broken bonds, and in HSE06 for a single carrier, from a few distortions. A positive depth means that they are lower trapped than in the band, and a negative one that the state is metastable. No barrier to trapping was calculated, and none of this was checked against a measurement.", "states": [{"carriers": "an electron", "structure_in_HSE06": "Of the host's atoms, these have drawn apart: O–Sn from 2.22 to 3.40 Å (×2). The sheet bends by 0.2 Å across the cell. The largest moment is 0.62 μB, on Sn.", "transition": "(0/-1)", "below_the_conduction_band_eV": {"HSE06": 0.28, "screened hybrid": 0.99}}, {"carriers": "two electrons", "structure_in_HSE06": "Of the host's atoms, these have drawn together: Sn–Sn from 3.78 to 2.96 Å. Of the host's atoms, these have drawn apart: O–Sn from 2.22 to 3.37 Å (×2) and O–Sn from 2.22 to 3.41 Å (×2). The sheet bends by 0.2 Å across the cell.", "transition": "(0/-2)", "below_the_conduction_band_eV": {"HSE06": 0.14, "screened hybrid": 0.84, "r²SCAN+rVV10": -0.21}}, {"carriers": "a hole", "structure_in_HSE06": "No bond is made or broken. The largest moment is 0.52 μB, on Sn.", "transition": "(+1/0)", "above_the_valence_band_eV": {"HSE06": 0.01, "screened hybrid": 0.78}}, {"carriers": "two holes", "structure_in_HSE06": "One O lies 0.25 Å from the sheet's middle plane, with 1 O at 1.45 Å and 2 Sn at 2.18 and 2.20 Å. A site of O is empty, and around it Sn–Sn is 3.74, 3.85, 3.89, 4.02, 4.16 and 4.33 Å, against 3.54 and 3.78 Å in the perfect sheet. Of the host's atoms, these have drawn apart: O–Sn from 2.22 to 2.68 Å and O–Sn from 2.22 to 2.90 Å. The sheet bends by 0.3 Å across the cell.", "transition": "(+2/0)", "above_the_valence_band_eV": {"HSE06": -1.02, "screened hybrid": -0.39, "r²SCAN+rVV10": -1.55}}]}, "formation_energy_eV_per_formula_unit": {"HSE06": -2.35, "r²SCAN+rVV10": -2.63, "rev-vdW-DF2": -2.62}}, "formation_energy_when_neutral_eV": {"caution": "Some of these results are doubtful; see the notes after them.", "from diamond-structure Ge and O₂ gas": {"HSE06": 5.28, "r²SCAN+rVV10": 5.76, "rev-vdW-DF2": 5.24}, "on the two limits": "They are lower bounds, since a guest's own compounds with the host's elements may form first, which can raise them by several eV.", "Sn-rich, with Ge from diamond-structure Ge": {"HSE06": 2.93, "r²SCAN+rVV10": 3.13, "rev-vdW-DF2": 2.62}, "O-rich, with Ge from diamond-structure Ge": {"HSE06": 5.28, "r²SCAN+rVV10": 5.76, "rev-vdW-DF2": 5.24}, "notes_on_the_results": {"caution": ["At the charge 0, r²SCAN+rVV10 has another shape or spin than HSE06, and rev-vdW-DF2 starts from that. The defect bends or strains the whole cell, so its energies depend on the cell's size, and a substrate would change them."]}}, "charge_with_the_Fermi_level_at_mid_gap": {"HSE06": "0", "screened hybrid": "0 or -1", "r²SCAN+rVV10": "0", "rev-vdW-DF2": "0"}, "charges_stable_within_the_gap": {"HSE06": [2, 1, 0, -1, -2], "screened hybrid": [2, 1, 0, -1, -2]}, "charge_transition_levels": [{"transition": "(+2/+1)", "caution": "Some of these results are doubtful; see the notes after them.", "from_the_vacuum_eV": {"HSE06": -5.92, "screened hybrid": -6.11}, "above_the_valence_band_eV": {"HSE06": 0.18, "screened hybrid": 0.95}, "below_the_conduction_band_eV": {"HSE06": 3.81, "screened hybrid": 4.67}, "notes_on_the_results": {"caution": ["In HSE06 and the screened hybrid the perfect sheet's own level for trapped holes is deeper than this one or within 0.2 eV of it, so in this step the defect holds them little better, if at all. At the charge +2 the same atoms were 0.8 eV lower as another defect, in HSE06, which isn't counted."]}}, {"transition": "(+1/0)", "caution": "Some of these results are doubtful; see the notes after them.", "from_the_vacuum_eV": {"HSE06": -4.64, "screened hybrid": -4.73, "r²SCAN+rVV10": -4.77, "rev-vdW-DF2": -4.64, "r²SCAN+rVV10 with spin–orbit coupling": -4.78}, "above_the_valence_band_eV": {"HSE06": 1.46, "screened hybrid": 2.32, "r²SCAN+rVV10": 1.08, "rev-vdW-DF2": 0.94, "r²SCAN+rVV10 with spin–orbit coupling": 1.08}, "below_the_conduction_band_eV": {"HSE06": 2.53, "screened hybrid": 3.3, "r²SCAN+rVV10": 2.33, "rev-vdW-DF2": 2.11, "r²SCAN+rVV10 with spin–orbit coupling": 2.33}, "notes_on_the_results": {"caution": ["At the charge 0, r²SCAN+rVV10 has another shape or spin than HSE06, and rev-vdW-DF2 starts from that."]}}, {"transition": "(0/-1)", "caution": "Some of these results are doubtful; see the notes after them.", "from_the_vacuum_eV": {"HSE06": -3.75, "screened hybrid": -4.15, "r²SCAN+rVV10": -3.79, "rev-vdW-DF2": -3.5, "r²SCAN+rVV10 with spin–orbit coupling": -3.82}, "above_the_valence_band_eV": {"HSE06": 2.35, "screened hybrid": 2.9, "r²SCAN+rVV10": 2.06, "rev-vdW-DF2": 2.09, "r²SCAN+rVV10 with spin–orbit coupling": 2.04}, "below_the_conduction_band_eV": {"HSE06": 1.64, "screened hybrid": 2.72, "r²SCAN+rVV10": 1.35, "rev-vdW-DF2": 0.96, "r²SCAN+rVV10 with spin–orbit coupling": 1.36}, "notes_on_the_results": {"caution": ["At the charge 0, r²SCAN+rVV10 has another shape or spin than HSE06, and rev-vdW-DF2 starts from that."]}}, {"transition": "(-1/-2)", "from_the_vacuum_eV": {"HSE06": -3.21, "screened hybrid": -3.26, "r²SCAN+rVV10": -3.26, "rev-vdW-DF2": -3.15, "r²SCAN+rVV10 with spin–orbit coupling": -3.28}, "above_the_valence_band_eV": {"HSE06": 2.89, "screened hybrid": 3.79, "r²SCAN+rVV10": 2.59, "rev-vdW-DF2": 2.43, "r²SCAN+rVV10 with spin–orbit coupling": 2.58}, "below_the_conduction_band_eV": {"HSE06": 1.1, "screened hybrid": 1.83, "r²SCAN+rVV10": 0.83, "rev-vdW-DF2": 0.62, "r²SCAN+rVV10 with spin–orbit coupling": 0.83}}], "agreement_of_the_methods": "HSE06, r²SCAN+rVV10 and rev-vdW-DF2 agree on the sign of the formation energy from the elements, and span 0.52 eV, or 9% of the largest. HSE06, screened hybrid, r²SCAN+rVV10 and rev-vdW-DF2 agree on its charge at mid-gap, though a level lies close to there. From the vacuum, the 2 functionals' (+2/+1) levels span 0.19 eV, or 5% of HSE06's gap. From the vacuum, the 4 functionals' (+1/0) levels span 0.13 eV, or 3% of HSE06's gap. From the vacuum, the 4 functionals' (0/-1) levels span 0.65 eV, or 16% of HSE06's gap. From the vacuum, the 4 functionals' (-1/-2) levels span 0.11 eV, or 3% of HSE06's gap.", "states": [{"charge": 2, "method": "HSE06", "net_spin_μB": 0, "structure": "One Sn lies 1.06 Å outwards and 1.14 Å sideways from a site of Sn, with 2 O at 2.12 and 2.15 Å and 1 Ge at 2.75 Å. From it, that site's other neighbours are 1 O at 3.47 Å. One O lies 0.68 Å along the normal and 0.86 Å sideways from a site of O, with 3 Sn at 2.07, 2.12 and 2.23 Å. From it, that site's other neighbours are 1 Sn at 3.25 Å. One O lies 1.10 Å along the normal and 0.94 Å sideways from a site of O, with 3 Sn at 2.10 (×2) and 2.15 Å. From it, that site's other neighbours are 1 Sn at 3.34 Å. One O lies 0.66 Å along the normal and 0.64 Å sideways from a site of O, with 3 Sn at 2.01, 2.12 and 2.19 Å. From it, that site's other neighbours are 1 Sn at 3.69 Å. One Ge lies 0.51 Å inwards and 1.11 Å sideways from a site of Sn, with 1 O at 1.80 Å and 4 Sn at 2.75, 2.78, 2.94 and 3.09 Å. A site of O is empty, and around it Sn–Sn is 3.61, 3.68 and 4.08 Å, against 3.54 and 3.78 Å in the perfect sheet. Of the host's atoms, these have drawn apart: O–Sn from 2.22 to 2.68 Å, O–Sn from 2.22 to 2.72 Å, O–Sn from 2.22 to 2.89 Å and O–Sn from 2.22 to 3.21 Å. The sheet bends by 0.5 Å across the cell.", "Bader_charges_e": ["Sn +1.09", "O -1.35", "O -1.35", "O -1.32", "Ge +0.35"], "one_electron_levels_in_the_gap_eV": {"HSE06": ["0.47: filled, 53% on Sn, 27% on Ge, 20% on O", "2.12: empty, 42% on Sn, 37% on Ge, 21% on O", "2.93: empty, 70% on Sn, 21% on O, 10% on Ge", "3.38: empty, 65% on Sn, 29% on O, 6% on Ge", "3.56: empty, 71% on Sn, 29% on O", "3.61: empty, 71% on Sn, 28% on O", "3.79 (×2): empty, 70% on Sn, 30% on O", "3.84: empty, 67% on Sn, 30% on O", "3.92: empty, 69% on Sn, 30% on O"]}, "charge_correction_eV": 3.02, "nearest_atoms": ["Sn 0.04 0.60 2.53", "O -0.18 1.98 0.94", "O 1.52 -0.46 1.40", "O 2.62 -2.31 -0.49", "Ge -1.75 -0.64 0.86", "Sn 0.82 -1.43 -0.33", "O -2.89 0.74 0.70", "Sn 1.07 2.09 -0.71", "Sn -2.85 2.15 -0.89", "O 0.19 -3.30 0.33", "Sn 3.35 0.43 1.87", "Sn 2.94 -3.56 1.19", "Sn 4.63 -1.80 -1.18", "Sn -0.71 4.09 1.45", "O -2.47 3.85 0.25", "O 4.59 -0.30 0.34", "Sn -3.14 -1.81 -1.25", "Sn -1.54 -3.68 1.38", "O 4.79 -3.66 0.07", "O 1.15 4.07 0.01", "O 2.91 1.95 0.41", "O -3.16 -3.60 -0.13", "O 2.44 -5.28 0.09", "O -4.86 -1.32 -0.10"]}, {"charge": 1, "method": "HSE06", "net_spin_μB": 1, "structure": "One Sn lies 1.07 Å outwards and 1.16 Å sideways from a site of Sn, with 2 O at 2.11 and 2.15 Å and 1 Ge at 2.73 Å. From it, that site's other neighbours are 1 O at 3.64 Å. One O lies 0.95 Å along the normal and 1.17 Å sideways from a site of O, with 3 Sn at 2.09, 2.13 and 2.15 Å. From it, that site's other neighbours are 1 Sn at 3.76 Å. One O lies 0.74 Å along the normal and 0.75 Å sideways from a site of O, with 3 Sn at 2.05, 2.08 and 2.12 Å. From it, that site's other neighbours are 1 Sn at 3.61 Å. One Ge lies 0.85 Å along the normal and 0.73 Å sideways from a site of O, with 1 O at 1.86 Å and 3 Sn at 2.73, 2.80 and 2.89 Å. From it, that site's other neighbours are 1 Sn at 3.26 Å. Of the host's atoms, these have drawn apart: O–Sn from 2.22 to 2.83 Å. The sheet bends by 0.4 Å across the cell.", "largest_moments_μB": ["Ge 0.36", "Sn 0.25", "Sn 0.14"], "Bader_charges_e": ["Sn +1.05", "O -1.35", "O -1.34", "Ge +0.15"], "one_electron_levels_in_the_gap_eV": {"HSE06": ["0.63: up, filled, 55% on Sn, 27% on Ge, 17% on O", "1.12: up, filled, 46% on Sn, 34% on Ge, 20% on O", "3.12: up, empty, 67% on Sn, 26% on O, 7% on Ge", "3.44: up, empty, 64% on Sn, 28% on O, 8% on Ge", "3.71: up, empty, 70% on Sn, 27% on O", "3.80: up, empty, 70% on Sn, 29% on O", "3.90: up, empty, 69% on Sn, 29% on O", "0.81: down, filled, 56% on Sn, 28% on Ge, 16% on O", "2.33: down, empty, 51% on Sn, 30% on Ge, 19% on O", "3.16: down, empty, 67% on Sn, 27% on O, 7% on Ge", "3.54: down, empty, 64% on Sn, 28% on O, 8% on Ge", "3.74: down, empty, 71% on Sn, 27% on O", "3.83: down, empty, 70% on Sn, 29% on O"], "r²SCAN+rVV10 with spin–orbit coupling": ["0.09 (×2): filled", "0.50: filled", "0.63: filled", "0.94: filled", "1.78: empty", "2.51: empty", "2.54: empty", "2.85: empty", "2.94: empty", "3.12: empty", "3.16: empty", "3.22 (×2): empty", "3.31: empty", "3.38: empty"]}, "charge_correction_eV": 0.76, "nearest_atoms": ["Sn -0.96 0.56 2.52", "O 0.77 0.64 1.24", "O 2.24 2.19 -0.56", "Ge -1.49 -1.61 0.94", "O -3.05 -1.12 0.05", "Sn 0.33 1.47 -0.67", "O -1.98 1.56 0.96", "Sn 2.39 -0.55 1.79", "Sn 2.35 3.43 1.11", "Sn 4.20 1.56 -1.09", "Sn 0.37 -2.34 -1.03", "O 3.87 -0.08 0.35", "O 2.00 -2.09 0.34", "Sn -1.49 -4.50 1.10", "Sn -3.50 -2.51 -1.46", "O -3.07 -4.25 -0.32", "O 4.37 3.43 0.17", "O -0.04 3.43 0.14", "O 0.37 -4.29 -0.09", "O 2.24 5.18 -0.10", "Sn -3.21 1.37 -0.75"], "next_states_found": [{"higher_by_eV": {"HSE06": 0.1}, "net_spin_μB": 1, "structure": "One Sn lies 1.17 Å outwards and 0.94 Å sideways from a site of Sn, with 2 O at 2.09 and 2.19 Å and 1 Ge at 2.70 Å. From it, that site's other neighbours are 1 O at 3.65 Å. One O lies 1.29 Å along the normal and 1.00 Å sideways from a site of O, with 3 Sn at 2.09 (×2) and 2.15 Å. From it, that site's other neighbours are 1 Sn at 3.80 Å. One Ge lies 0.80 Å along the normal and 0.81 Å sideways from a site of O, with 1 O at 1.88 Å and 3 Sn at 2.70, 2.83 and 2.86 Å. From it, that site's other neighbours are 1 Sn at 3.28 Å. Of the host's atoms, these have drawn apart: O–Sn from 2.22 to 2.68 Å. The sheet bends by 0.6 Å across the cell."}]}, {"charge": 0, "method": "HSE06", "net_spin_μB": 0, "structure": "One Sn lies 0.98 Å outwards and 1.10 Å sideways from a site of Sn, with 2 O at 2.11 and 2.15 Å and 1 Ge at 2.71 Å. From it, that site's other neighbours are 1 O at 3.55 Å. One O lies 0.93 Å along the normal and 1.25 Å sideways from a site of O, with 3 Sn at 2.08, 2.12 and 2.15 Å. From it, that site's other neighbours are 1 Sn at 3.83 Å. One O lies 0.80 Å along the normal and 0.78 Å sideways from a site of O, with 3 Sn at 2.05, 2.09 and 2.12 Å. From it, that site's other neighbours are 1 Sn at 3.67 Å. One Ge lies 0.81 Å along the normal and 0.60 Å sideways from a site of O, with 1 O at 1.94 Å and 3 Sn at 2.71 and 2.76 (×2) Å. From it, that site's other neighbours are 1 Sn at 3.15 Å. Of the host's atoms, these have drawn apart: O–Sn from 2.22 to 2.83 Å. The sheet bends by 0.4 Å across the cell.", "Bader_charges_e": ["Sn +0.99", "O -1.36", "O -1.34", "Ge -0.09"], "one_electron_levels_in_the_gap_eV": {"HSE06": ["0.07: filled, 60% on Sn, 40% on O", "0.90: filled, 55% on Sn, 27% on Ge, 17% on O", "1.34: filled, 53% on Sn, 31% on Ge, 16% on O", "3.16: empty, 67% on Sn, 26% on O, 8% on Ge", "3.45: empty, 66% on Sn, 27% on O, 8% on Ge", "3.77: empty, 72% on Sn, 26% on O", "3.84: empty, 70% on Sn, 28% on O"], "r²SCAN+rVV10 with spin–orbit coupling": ["0.59 (×2): filled", "1.07 (×2): filled", "2.50 (×2): empty", "2.96 (×2): empty", "3.20 (×2): empty", "3.34 (×2): empty"]}, "nearest_atoms": ["Sn -0.94 0.47 2.41", "O 0.81 0.72 1.18", "O 2.22 2.24 -0.66", "Ge -1.50 -1.72 0.92", "O -3.12 -1.08 0.07", "O -1.97 1.55 0.92", "Sn 0.32 1.46 -0.74", "Sn 2.38 -0.51 1.75", "Sn 2.28 3.44 1.05", "Sn 4.17 1.60 -1.13", "Sn 0.33 -2.37 -1.04", "O 3.86 -0.01 0.33", "Sn -3.47 -2.57 -1.38", "O 2.02 -2.06 0.31", "Sn -1.61 -4.46 1.30", "O 4.33 3.44 0.14", "O -3.19 -4.33 -0.20", "O -0.06 3.44 0.07", "O 0.32 -4.29 0.05", "O 2.19 5.21 -0.15", "Sn -3.20 1.30 -0.77"], "next_states_found": [{"higher_by_eV": {"HSE06": 0.05}, "net_spin_μB": 0, "structure": "One Sn lies 0.99 Å outwards and 0.70 Å sideways from a site of Sn, with 2 O at 2.07 and 2.18 Å and 1 Ge at 2.72 Å. From it, that site's other neighbours are 1 O at 3.47 Å. One O lies 1.25 Å along the normal and 0.94 Å sideways from a site of O, with 3 Sn at 2.07, 2.10 and 2.14 Å. From it, that site's other neighbours are 1 Sn at 3.84 Å. One Ge lies 0.29 Å along the normal and 0.92 Å sideways from a site of O, with 1 O at 1.99 Å and 4 Sn at 2.70, 2.72, 2.78 and 2.98 Å. The sheet bends by 0.5 Å across the cell."}, {"higher_by_eV": {"HSE06": 0.39}, "net_spin_μB": 0, "structure": "One Sn lies 0.87 Å outwards and 0.65 Å sideways from a site of Sn, with 2 O at 2.09 and 2.19 Å and 1 Ge at 2.71 Å. One O lies 1.22 Å along the normal and 0.94 Å sideways from a site of O, with 3 Sn at 2.09 (×2) and 2.16 Å. From it, that site's other neighbours are 1 Sn at 3.82 Å. One O lies 0.64 Å along the normal and 0.63 Å sideways from a site of O, with 3 Sn at 1.99, 2.14 and 2.18 Å. From it, that site's other neighbours are 1 Sn at 3.32 Å. One O lies 0.96 Å along the normal and 0.75 Å sideways from a site of O, with 3 Sn at 2.09 and 2.12 (×2) Å. One Ge lies 0.37 Å along the normal and 0.66 Å sideways from a site of O, with 4 Sn at 2.58, 2.71, 2.74 and 2.77 Å. Of the host's atoms, these have drawn apart: O–Sn from 2.22 to 2.91 Å. The sheet bends by 0.6 Å across the cell."}]}, {"charge": -1, "method": "HSE06", "net_spin_μB": 1, "structure": "One O lies 1.01 Å along the normal and 0.79 Å sideways from a site of O, with 3 Sn at 2.08, 2.10 and 2.12 Å. From it, that site's other neighbours are 1 Sn at 3.81 Å. One O lies 0.85 Å along the normal and 0.75 Å sideways from a site of O, with 3 Sn at 2.08 (×2) and 2.12 Å. From it, that site's other neighbours are 1 Sn at 3.40 Å. One O lies 0.96 Å along the normal and 0.78 Å sideways from a site of O, with 3 Sn at 2.08 (×2) and 2.13 Å. From it, that site's other neighbours are 1 Sn at 3.78 Å. One O lies 0.82 Å along the normal and 0.73 Å sideways from a site of O, with 3 Sn at 2.05, 2.09 and 2.14 Å. From it, that site's other neighbours are 1 Sn at 3.57 Å. One Ge lies 0.11 Å along the normal and 0.22 Å sideways from a site of O, with 4 Sn at 2.67 and 2.72 (×3) Å. The sheet bends by 0.2 Å across the cell.", "largest_moments_μB": ["Sn 0.38", "Ge 0.28", "Sn 0.11"], "Bader_charges_e": ["O -1.35", "O -1.35", "O -1.34", "O -1.34", "Ge -0.65"], "one_electron_levels_in_the_gap_eV": {"HSE06": ["0.05: up, filled, 60% on Sn, 40% on O", "0.69: up, filled, 51% on Sn, 31% on Ge, 18% on O", "0.89: up, filled, 50% on Sn, 33% on Ge, 18% on O", "1.08: up, filled, 60% on Sn, 27% on Ge, 13% on O", "3.50: up, empty, 71% on Sn, 26% on O", "3.73 (×2): up, empty, 70% on Sn, 26% on O", "3.88: up, empty, 72% on Sn, 26% on O", "0.06: down, filled, 60% on Sn, 39% on O", "1.02: down, filled, 51% on Sn, 32% on Ge, 16% on O", "1.07: down, filled, 54% on Sn, 31% on Ge, 15% on O", "2.09: down, empty, 57% on Sn, 28% on Ge, 15% on O", "3.55: down, empty, 71% on Sn, 26% on O", "3.78 (×2): down, empty, 70% on Sn, 26% on O"], "r²SCAN+rVV10 with spin–orbit coupling": ["0.02: filled", "0.08 (×2): filled", "0.63: filled", "0.80: filled", "0.90: filled", "0.95 (×2): filled", "1.59: empty", "2.96: empty", "3.01: empty", "3.17: empty", "3.21 (×2): empty", "3.25: empty"]}, "charge_correction_eV": 0.69, "nearest_atoms": ["O 1.87 -2.64 1.08", "O 2.64 1.89 -0.93", "O -2.66 -1.84 -1.01", "O -1.87 2.65 0.76", "Ge 0.00 -0.19 -0.15", "Sn 1.71 -3.55 -0.79", "Sn -3.62 -1.70 0.84", "Sn 3.66 1.76 0.88", "Sn 0.03 2.08 1.25", "Sn -1.82 3.73 -1.03", "Sn -2.22 0.08 -1.69", "Sn 2.25 -0.03 -1.67", "Sn -0.07 -2.16 1.73", "Sn 2.14 3.91 -1.32", "Sn 3.89 -2.03 1.31", "Sn -2.04 -3.87 -1.23", "Sn -3.90 2.12 1.17", "O 0.49 3.73 0.03", "O -0.49 -3.69 0.24", "O 3.74 -0.45 -0.14", "O -3.75 0.51 -0.23", "O -3.89 3.89 -0.19", "O 3.85 3.90 0.09", "O 3.88 -3.77 -0.06", "O -3.81 -3.85 0.11", "O 1.67 -5.50 0.05", "O -1.68 5.59 -0.05", "O -5.55 -1.65 -0.05", "O 5.58 1.70 -0.01"], "next_states_found": [{"higher_by_eV": {"HSE06": 0.61}, "net_spin_μB": 1, "structure": "One Sn lies 0.93 Å outwards and 1.07 Å sideways from a site of Sn, with 2 O at 2.11 and 2.14 Å and 1 Ge at 2.70 Å. From it, that site's other neighbours are 1 O at 3.55 Å. One O lies 0.88 Å along the normal and 1.23 Å sideways from a site of O, with 3 Sn at 2.11 (×2) and 2.14 Å. From it, that site's other neighbours are 1 Sn at 4.16 Å. One O lies 0.84 Å along the normal and 0.79 Å sideways from a site of O, with 3 Sn at 2.06, 2.09 and 2.11 Å. From it, that site's other neighbours are 1 Sn at 3.68 Å. One Ge lies 0.69 Å along the normal and 0.64 Å sideways from a site of O, with 1 O at 1.97 Å and 4 Sn at 2.70 (×2), 2.79 and 3.06 Å. Of the host's atoms, these have drawn apart: O–Sn from 2.22 to 2.83 Å and O–Sn from 2.22 to 3.29 Å. The sheet bends by 0.5 Å across the cell."}]}, {"charge": -2, "method": "HSE06", "net_spin_μB": 0, "structure": "One O lies 0.98 Å along the normal and 0.76 Å sideways from a site of O, with 3 Sn at 2.08 and 2.10 (×2) Å. From it, that site's other neighbours are 1 Sn at 3.74 Å. One O lies 0.97 Å along the normal and 0.76 Å sideways from a site of O, with 3 Sn at 2.08 and 2.10 (×2) Å. From it, that site's other neighbours are 1 Sn at 3.74 Å. One O lies 0.98 Å along the normal and 0.76 Å sideways from a site of O, with 3 Sn at 2.08 and 2.10 (×2) Å. From it, that site's other neighbours are 1 Sn at 3.75 Å. One O lies 0.97 Å along the normal and 0.77 Å sideways from a site of O, with 3 Sn at 2.08 and 2.10 (×2) Å. From it, that site's other neighbours are 1 Sn at 3.74 Å. One Ge lies on a site of O, with 4 Sn at 2.70 Å. The sheet bends by 0.2 Å across the cell.", "Bader_charges_e": ["O -1.35", "O -1.35", "O -1.35", "O -1.35", "Ge -0.80"], "one_electron_levels_in_the_gap_eV": {"HSE06": ["0.03 (×2): filled, 60% on Sn, 40% on O", "0.11: filled, 61% on Sn, 38% on O", "1.25 (×2): filled, 50% on Sn, 33% on Ge, 16% on O", "1.44: filled, 63% on Sn, 26% on Ge, 11% on O", "3.53: empty, 73% on Sn, 25% on O", "3.81 (×2): empty, 70% on Sn, 26% on O"], "r²SCAN+rVV10 with spin–orbit coupling": ["0.05 (×6): filled", "0.15 (×2): filled", "1.19 (×4): filled", "1.31 (×2): filled", "3.03 (×2): empty", "3.28 (×4): empty"]}, "charge_correction_eV": 2.93, "nearest_atoms": ["O 1.87 -2.65 1.03", "O 2.65 1.87 -1.01", "O -2.65 -1.87 -1.02", "O -1.88 2.66 1.00", "Ge 0.00 0.00 0.00", "Sn 1.67 -3.57 -0.83", "Sn -3.57 -1.66 0.83", "Sn 3.58 1.67 0.84", "Sn -1.67 3.58 -0.85", "Sn 2.06 3.87 -1.26", "Sn -3.88 2.05 1.24", "Sn -2.04 -3.87 -1.25", "Sn 3.87 -2.04 1.26", "Sn -0.06 -2.11 1.68", "Sn 2.12 -0.06 -1.67", "Sn -2.11 0.06 -1.68", "Sn 0.06 2.12 1.66", "O -0.46 -3.72 0.19", "O 3.72 -0.46 -0.18", "O 0.46 3.72 0.17", "O -3.72 0.46 -0.20", "O 3.80 3.90 0.09", "O 3.90 -3.80 -0.08", "O -3.90 3.80 -0.11", "O -3.79 -3.90 0.09", "O -5.53 -1.69 -0.02", "O -1.69 5.54 0.00", "O 1.69 -5.53 0.02", "O 5.54 1.69 -0.01"], "next_states_found": [{"higher_by_eV": {"HSE06": 0.02}, "net_spin_μB": 0, "structure": "One O lies 0.96 Å along the normal and 0.70 Å sideways from a site of O, with 3 Sn at 2.08 and 2.10 (×2) Å. From it, that site's other neighbours are 1 Sn at 3.89 Å. One O lies 0.53 Å along the normal and 0.90 Å sideways from a site of O, with 3 Sn at 2.07, 2.10 and 2.19 Å. From it, that site's other neighbours are 1 Sn at 3.44 Å. One O lies 0.88 Å along the normal and 0.71 Å sideways from a site of O, with 3 Sn at 2.08 (×2) and 2.12 Å. From it, that site's other neighbours are 1 Sn at 3.48 Å. One O lies 0.98 Å along the normal and 0.85 Å sideways from a site of O, with 3 Sn at 2.07 and 2.12 (×2) Å. From it, that site's other neighbours are 1 Sn at 3.71 Å. One O lies 0.95 Å along the normal and 0.73 Å sideways from a site of O, with 3 Sn at 2.08 and 2.10 (×2) Å. From it, that site's other neighbours are 1 Sn at 3.72 Å. One Ge lies 0.16 Å along the normal and 0.06 Å sideways from a site of O, with 4 Sn at 2.66 and 2.70 (×3) Å. Of the host's atoms, these have drawn apart: O–Sn from 2.22 to 2.80 Å. The sheet bends by 0.2 Å across the cell."}]}], "lowest_neutral_shapes_of_the_search": [{"method": "r²SCAN+rVV10, roughly, in the small cell", "above_the_lowest_eV": 0.0, "net_spin_μB": 0, "structure": "One Sn lies 0.96 Å outwards and 1.10 Å sideways from a site of Sn, with 2 O at 2.11 and 2.16 Å and 1 Ge at 2.69 Å. From it, that site's other neighbours are 1 O at 3.52 Å. One O lies 0.92 Å along the normal and 1.24 Å sideways from a site of O, with 3 Sn at 2.08, 2.12 and 2.16 Å. From it, that site's other neighbours are 2 O at 2.90 and 3.13 Å and 1 Sn at 3.83 Å. One O lies 0.84 Å along the normal and 0.68 Å sideways from a site of O, with 3 Sn at 2.06, 2.10 and 2.12 Å. From it, that site's other neighbours are 3 O at 2.55, 2.65 and 2.94 Å and 1 Sn at 3.65 Å. One Ge lies 0.76 Å along the normal and 0.63 Å sideways from a site of O, with 1 O at 1.95 Å and 3 Sn at 2.69, 2.74 and 2.77 Å. From it, that site's other neighbours are 1 Sn at 3.13 Å and 2 O at 3.25 and 3.28 Å. Of the host's atoms, these have drawn apart: O–Sn from 2.21 to 2.79 Å. The sheet bends by 0.3 Å across the cell."}, {"method": "r²SCAN+rVV10, roughly, in the small cell", "above_the_lowest_eV": 0.05, "net_spin_μB": 0, "structure": "One Sn lies 0.98 Å outwards and 0.70 Å sideways from a site of Sn, with 2 O at 2.07 and 2.18 Å and 1 Ge at 2.70 Å. From it, that site's other neighbours are 1 O at 3.44 Å. One O lies 1.28 Å along the normal and 0.93 Å sideways from a site of O, with 3 Sn at 2.07, 2.10 and 2.15 Å. From it, that site's other neighbours are 3 O at 2.53, 2.70 and 3.12 Å and 1 Sn at 3.84 Å. One Ge lies 0.32 Å along the normal and 0.83 Å sideways from a site of O, with 1 O at 2.01 Å and 4 Sn at 2.70 (×2), 2.78 and 2.93 Å. From it, that site's other neighbours are 2 O at 3.17 and 3.45 Å. The sheet bends by 0.3 Å across the cell."}, {"method": "r²SCAN+rVV10, roughly, in the small cell", "above_the_lowest_eV": 0.05, "net_spin_μB": 0, "structure": "One Sn lies 0.95 Å outwards and 1.06 Å sideways from a site of Sn, with 2 O at 2.11 and 2.16 Å and 1 Ge at 2.69 Å. From it, that site's other neighbours are 1 O at 3.67 Å. One O lies 0.89 Å along the normal and 1.14 Å sideways from a site of O, with 3 Sn at 2.08, 2.12 and 2.16 Å. From it, that site's other neighbours are 2 O at 2.90 and 3.05 Å and 1 Sn at 3.71 Å. One O lies 0.85 Å along the normal and 0.58 Å sideways from a site of O, with 3 Sn at 2.06, 2.10 and 2.12 Å. From it, that site's other neighbours are 3 O at 2.57, 2.67 and 2.93 Å and 1 Sn at 3.62 Å. One O lies 0.96 Å along the normal and 0.62 Å sideways from a site of O, with 3 Sn at 2.05, 2.10 and 2.15 Å. From it, that site's other neighbours are 4 O at 2.59, 2.66 and 2.88 (×2) Å and 1 Sn at 3.34 Å. One Ge lies 0.85 Å along the normal and 0.60 Å sideways from a site of O, with 1 O at 1.98 Å and 3 Sn at 2.69, 2.75 and 2.80 Å. From it, that site's other neighbours are 1 Sn at 3.15 Å and 2 O at 3.23 and 3.32 Å. Of the host's atoms, these have drawn apart: O–Sn from 2.21 to 2.68 Å, O–Sn from 2.21 to 2.70 Å and O–Sn from 2.21 to 2.81 Å. The sheet bends by 0.4 Å across the cell."}, {"method": "r²SCAN+rVV10, roughly, in the small cell", "above_the_lowest_eV": 0.12, "net_spin_μB": 0, "structure": "One Sn lies 0.65 Å outwards and 1.09 Å sideways from a site of Sn, with 2 O at 2.18 and 2.21 Å, 1 Ge at 2.65 Å and 1 Sn at 3.33 Å. One O lies 0.63 Å along the normal and 0.89 Å sideways from a site of O, with 1 Ge at 1.94 Å and 2 Sn at 2.09 and 2.25 Å. From it, that site's other neighbours are 3 O at 2.89, 2.91 and 3.04 Å and 1 Sn at 3.22 Å. One Ge lies 0.04 Å beyond the sheet's outer plane of atoms, with 1 O at 1.94 Å and 4 Sn at 2.65, 2.85, 2.98 and 3.07 Å. A site of O is empty, and around it O–Sn is 2.14, 2.21 (×2), 2.24 and 2.35 Å, against 2.21 Å in the perfect sheet. The sheet bends by 0.3 Å across the cell."}], "run_times": ["r²SCAN+rVV10 single point in our DFT code (64 atoms): 26 s on 4 vCPUs (AMD EPYC).", "r²SCAN+rVV10 rough relaxations of the search, up to eight in turn, in our DFT code, 18 runs (64 atoms): 151 to 1,985 s each on 4 vCPUs (AMD EPYC 9755).", "relaxations with a learned potential, and not DFT (64 atoms): 14 s on one shared H100.", "r²SCAN+rVV10 single point in our DFT code, 7 runs (100 atoms): 32 to 173 s each on 16 vCPUs (AMD EPYC, AMD EPYC 9755).", "r²SCAN+rVV10 relaxation in our DFT code, 13 runs (100 atoms): 132 to 799 s each on 16 vCPUs (AMD EPYC 9755, Intel Xeon 6975P-C).", "HSE06 single point in our DFT code (100 atoms): 16 s on one H200.", "HSE06 relaxation in our DFT code, 21 runs (100 atoms): 14 to 38 s each on one H100.", "HSE06 search for a lower electronic state in our DFT code, 7 runs (100 atoms): 33 to 49 s each on one H100.", "r²SCAN+rVV10 search for a lower electronic state in our DFT code, 8 runs (100 atoms): 208 to 422 s each on 16 vCPUs (AMD EPYC 9755).", "screened hybrid single point in our DFT code (100 atoms): 31 s on one H200.", "screened hybrid single point with a search for a lower electronic state in our DFT code, 5 runs (100 atoms): 43 to 110 s each on one H100.", "rev-vdW-DF2 single point in our DFT code (100 atoms): 28 s on 16 vCPUs (AMD EPYC).", "rev-vdW-DF2 relaxation with a search for a lower electronic state in our DFT code, 5 runs (100 atoms): 169 to 423 s each on 16 vCPUs (AMD EPYC 9755).", "r²SCAN+rVV10 spin–orbit single point in our DFT code (100 atoms): 14 s on one H100.", "r²SCAN+rVV10 spin–orbit single point with a search for a lower electronic state in our DFT code, 5 runs (100 atoms): 12 to 33 s each on one H100."]}